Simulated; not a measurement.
{"formula": "C17H10F6N2NiOS2", "space_group": "P-1", "property": "orbital make-up of the electronic states", "method": {"name": "r²SCAN+rVV10, with Löwdin's projections of the states", "program": "our DFT code", "known_error": "In our tests on 61 crystals, our DFT code and VASP agreed within 0.05 eV on a centre and 1 point on a share nine times in ten, but another choice of orbitals often changes a share by 10 to 60% of itself, and typically moves a centre by 0.1 eV, or by 0.3 for an early metal's d and 0.7 for a metal's p."}, "notes": ["Our DFT code projects the states on free atoms' orbitals, made orthogonal by Löwdin's method, and our own script averages over energy, so counts and shares are approximate.", "A shell's centre is the mean energy of the middle 80% of its filled states, over all its element's atoms, and its marks are the means around their 10% and 90% points. Its count includes its share of the bonds, so a formally empty shell has one too.", "Energies are from the valence-band top, and states are counted down to −12 eV. A shell may have gaps between its marks, so its centre is a mean and needn't be a level. Weight in a distant band can pull a mark far out, and the centre too.", "The shares of the highest filled and the lowest empty state are means over any states that are degenerate with them. Those within 0.3 eV can differ, since a flatter band nearby can outweigh that state.", "The rest of the states lies in shells that aren't named, such as most elements' outer s, or in no orbital, as between the atoms. Most metals' empty p shells aren't projected on, so their neighbours' counts and shares take in part of that weight."], "caution": "Some of these results are doubtful; see the notes after them.", "values": {"filled_shells": {"N 2p": {"electrons_per_atom": 3.9, "centre_eV": -5.25, "lower_mark_eV": -9.4, "upper_mark_eV": -1.4}, "H 1s": {"electrons_per_atom": 0.6, "centre_eV": -6.3, "lower_mark_eV": -10.3, "upper_mark_eV": -3.3}, "Ni 3d": {"electrons_per_atom": 8.5, "centre_eV": -1.71, "lower_mark_eV": -4.7, "upper_mark_eV": -0.4}, "C 2p": {"electrons_per_atom": 2.6, "centre_eV": -5.46, "lower_mark_eV": -10.3, "upper_mark_eV": -1.3}, "O 2p": {"electrons_per_atom": 4.6, "centre_eV": -3.74, "lower_mark_eV": -7.3, "upper_mark_eV": -1.0}, "S 3p": {"electrons_per_atom": 4.2, "centre_eV": -2.96, "lower_mark_eV": -6.3, "upper_mark_eV": -0.6}, "F 2p": {"electrons_per_atom": 5.1, "centre_eV": -6.52, "lower_mark_eV": -10.0, "upper_mark_eV": -4.7}}, "shares_within_0.3_eV_of_the_valence_band_top_percent": {"C 2p": 31, "Ni 3d": 30, "S 3p": 22, "N 2p": 12, "O 2p": 1, "F 2p": 1, "the rest": 2}, "shares_within_0.3_eV_of_the_conduction_band_bottom_percent": {"C 2p": 35, "N 2p": 28, "S 3p": 16, "Ni 3d": 15, "O 2p": 3, "the rest": 2}, "shares_of_the_highest_filled_state_percent": {"S 3p": 41, "C 2p": 38, "N 2p": 9, "Ni 3d": 7, "F 2p": 1, "O 2p": 1, "the rest": 4}, "shares_of_the_lowest_empty_state_percent": {"C 2p": 38, "N 2p": 28, "Ni 3d": 16, "S 3p": 12, "O 2p": 4, "the rest": 2}}, "structure": {"cell": {"a": 7.791, "b": 9.162, "c": 12.97, "alpha": 78.25, "beta": 78.52, "gamma": 72.73}, "sites": [["N", "2i", 0.0344, 0.2086, 0.4555], ["N", "2i", 0.155, 0.3422, 0.5602], ["H", "2i", -0.0064, 0.0498, 0.8739], ["H", "2i", -0.0215, 0.1534, 0.4159], ["H", "2i", 0.0727, 0.503, 0.8441], ["H", "2i", 0.1741, 0.3694, 0.0243], ["H", "2i", 0.2132, 0.0954, 0.0093], ["H", "2i", 0.1976, 0.3979, 0.6069], ["H", "2i", 0.2374, 0.9235, 0.7433], ["H", "2i", 0.2247, 0.1623, 0.2541], ["H", "2i", 0.4752, 0.4154, 0.4759], ["H", "2i", 0.4944, 0.7582, 0.8134], ["Ni", "2i", 0.0455, 0.7323, 0.4104], ["C", "2i", 0.0111, 0.9297, 0.8684], ["C", "2i", 0.0827, 0.306, 0.0744], ["C", "2i", 0.0552, 0.622, 0.8522], ["C", "2i", 0.1047, 0.1521, 0.066], ["C", "2i", 0.15, 0.8579, 0.7952], ["C", "2i", 0.1741, 0.7028, 0.7871], ["C", "2i", 0.186, 0.243, 0.4053], ["C", "2i", 0.2571, 0.3197, 0.4675], ["C", "2i", 0.2795, 0.2155, 0.3026], ["C", "2i", 0.2996, 0.713, 0.2025], ["C", "2i", 0.3172, 0.6223, 0.7083], ["C", "2i", 0.3743, 0.7866, 0.2566], ["C", "2i", 0.3753, 0.6722, 0.0928], ["C", "2i", 0.4205, 0.362, 0.4277], ["C", "2i", 0.4366, 0.2591, 0.2661], ["C", "2i", 0.4598, 0.1562, 0.7878], ["C", "2i", 0.489, 0.6695, 0.671], ["O", "2i", 0.294, 0.5169, 0.6718], ["S", "2i", 0.107, 0.6583, 0.2625], ["S", "2i", 0.27, 0.8226, 0.3821], ["F", "2i", 0.252, 0.637, 0.0502], ["F", "2i", 0.3281, 0.2569, 0.8417], ["F", "2i", 0.3869, 0.1289, 0.7105], ["F", "2i", 0.4274, 0.7885, 0.0243], ["F", "2i", 0.4781, 0.4517, 0.9062], ["F", "2i", 0.4975, 0.0218, 0.8563]], "relaxed_in": "r²SCAN+rVV10", "starting_structure": "a measured one from the Crystallography Open Database"}, "ground_state": {"method": "r²SCAN+rVV10", "program": "our DFT code", "energy_above_hull_meV_per_atom": 311, "magnetic_order": "none"}, "notes_on_the_results": {"notes": ["What a shell has below the lowest energy that is counted, as in the 2s bands of N, O and F, is left out, so its count can be short. That limit may run through a band here, so the marks and centres of H 1s, C 2p and F 2p may depend on it.", "The remaining notes are on the crystal's structure and ground state.", "Its volume ends 7% smaller than in the measured structure from which it began. The calculation leaves out thermal and zero-point expansion.", "In our tests on crystals of molecules, so narrow a gap in r²SCAN+rVV10 was typically 40 to 50% narrower than HSE06's."]}, "run_times": {"this_property": ["Our DFT code, r²SCAN+rVV10 single point with density of states (78 atoms, 48 k-points, 280-point k-mesh for the density of states): 13 min on 16 vCPUs (Intel Xeon)."]}}